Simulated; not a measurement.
{"formula": "Ho3CrB7", "space_group": "Cmcm", "property": "magnetic moments under pressure", "method": {"name": "r²SCAN, from cells of slightly less and more volume with the shape and atoms relaxed, at 0 K", "program": "our DFT code", "known_error": "In our tests of r²SCAN on three strongly magnetic metals, the net moment's fall with pressure was within 12% of the measured one in two of them, but three times too small in YFe₂, and in 29 crystals whose d ln m/d ln V was 1 or more, another meta-GGA found no magnetic order in half, and typically differed by a factor of two in the rest; none of those tests used our PAW files with 4f in the core."}, "notes": ["The remaining notes are on the crystal's structure and ground state.", "Ho is calculated as trivalent, with its 4f electrons held in the core, so their moment and levels are left out. Its PAW file is pslibrary's, regenerated with an added f projector that was set by agreement with VASP.", "r²SCAN can give a metal moments that are too large, or that the real one lacks, and can choose the wrong order."], "values": {"log_moment_slope_with_log_volume": 1.33, "hydrostatic_bulk_modulus_GPa": 171}, "structure": {"cell": {"a": 3.434, "b": 15.709, "c": 9.306}, "sites": [["Ho", "4c", 0, 0.2425, 0.25], ["Ho", "8f", 0, 0.1056, 0.5599], ["Cr", "4c", 0, 0.0532, 0.25], ["B", "4c", 0, 0.4581, 0.25], ["B", "8f", 0, 0.2731, 0.5329], ["B", "8f", 0, 0.3691, 0.651], ["B", "8f", 0, 0.4792, 0.5961]], "relaxed_in": "r²SCAN", "starting_structure": "a measured one from the Crystallography Open Database"}, "ground_state": {"method": "r²SCAN", "program": "our DFT code", "energy_above_hull_meV_per_atom": 0, "magnetic_order_without_4f_moments": "antiferromagnetic"}, "notes_on_the_results": {"notes": ["With 2% less and more volume (steps of 0.02 in ln V), and the shape and atoms relaxed, in the same magnetic order, the pressure changes by +3.56 and −3.29 GPa, which is a bulk modulus of 171 GPa. Each 1% of volume changes a by 0.34%, b by 0.35% and c by 0.30%.", "The integral of the spin density's size, which is 0.24 μB per atom, changes by −2.67% when squeezed and by +2.65% when stretched, so d ln m/d ln V is 1.33."]}, "run_times": {"this_property": ["Our DFT code, r²SCAN relaxation in a fixed cell, 6 runs (44 atoms, 168 k-points, spin-polarised): from 97 s (3 steps) to 2.3 min (4 steps) on 16 vCPUs (AMD EPYC), summing to 12 min."]}}